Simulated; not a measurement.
{"formula": "Ca2La3", "space_group": "R-3m", "property": "phonon-limited electrical resistivity", "method": {"name": "An attempt at harmonic phonons and their coupling to the electrons by linear response in r²SCAN, without spin–orbit coupling", "program": "dft", "known_error": "In our tests, several metals that have been made had an imaginary phonon in PBEsol, and of the 48 that didn't, three had one in r²SCAN."}, "notes": ["The run wasn't on the structure given, but on the one to which it relaxes again in r²SCAN without moments.", "The remaining notes are on the crystal's structure and ground state.", "r²SCAN can give a metal moments that are too large, or that the real one lacks, and can choose the wrong order."], "caution": "The crystal's structure or ground state is in some doubt; see the notes after the results.", "values": {"resistivity_300K_microohm_cm": null}, "structure": {"cell": {"a": 3.822, "c": 47.728}, "sites": [["Ca", "6c", 0, 0, 0.2015], ["La", "3a", 0, 0, 0], ["La", "6c", 0, 0, 0.3975]], "relaxed_in": "r²SCAN", "starting_structure": "a calculated one from the Alexandria database"}, "ground_state": {"method": "r²SCAN", "program": "dft", "energy_above_hull_meV_per_atom": 19, "magnetic_order": "ferromagnetic", "kind_of_order_is_decided_in_this_method": false}, "notes_on_the_results": {"notes": ["No value is given. The ground state has moments, which a run in PBEsol didn't keep, and this calculation is of the crystal without them.", "In r²SCAN it has an imaginary harmonic phonon, of 2.3i meV at q = (0, 0.5, 1) in the reciprocal axes of the cell that is given. The crystal may distort, or be held by its atoms' own motion, or the functional may be wrong. A mode this small can also come from too few k-points. In that phonon, La has 98% of the atoms' mean square displacement. That displacement is 100% in the plane of a and b. Of the mean square motion between La and its nearest neighbours (La and Ca), 18% is along the bonds and the rest across them.", "The remaining notes are on the crystal's structure and ground state.", "The magnetic order is undecided, since the lowest states are too close to rank with confidence.", "The magnetic order is in doubt, since the runs that ranked the orders may have filled the orbitals differently."]}, "run_times": {"this_property": ["r²SCAN single point (5 atoms, 49 k-points): 3 s on 4 vCPUs (AMD EPYC).", "r²SCAN relaxation (5 atoms, 200 k-points, 5 steps): 8 s on 4 vCPUs (AMD EPYC).", "r²SCAN relaxation (5 atoms, 578 k-points, 3 steps): 16 s on 16 vCPUs (Intel Xeon).", "r²SCAN DFPT electron–phonon coupling with its ground state, Boltzmann resistivity and Eliashberg equations, completed despite an imaginary phonon (5 atoms, 128 k-points, 16-point q-mesh, 3,456-point fine k- and q-mesh): 8.4 min on 16 vCPUs (AMD EPYC).", "Together these used 2.3 vCPU-hours."]}}